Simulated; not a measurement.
{"formula": "Cs2RbCu2Br6", "space_group": "P-1", "property": "magnetic ground state among collinear orders", "method": {"name": "r²SCAN+U+rVV10 (U = 3 eV on Cu)", "program": "dft", "known_error": "It can choose the wrong order, or give one to a crystal that really has none, and on three antiferromagnets of divalent Cu in our tests, r²SCAN with a U made the strongest coupling 1.3 to 1.9 times the measured one. Its competing phases and elements may have used any of our builds. Put on one zero, their energies agreed within 0.13 meV per atom in nine of ten, but about one magnetic run in fifty ended in another state."}, "notes": ["The moments are spins alone, and a site's is that within a sphere whose radius is about 0.4 of its atom's shortest bond.", "A label such as Br1 counts that element's sites, in the structure's order."], "caution": "Some of these results are doubtful; see the notes after them.", "values": {"magnetic_order": "antiferromagnetic", "kind_of_order_is_decided_in_this_method": true, "net_moment_μB_per_formula_unit": 0.0, "site_moments_μB": {"Cu": [0.26, -0.26], "Br1": [0.08, -0.08]}, "list_of_orders": [{"order": "the ground state's order (spins opposed in none of the Cu–Cu pairs at 3.06 Å, all at 6.18 Å, half at 6.96 Å and none at 7.35 Å)", "energy_meV_per_magnetic_atom": -5.9}, {"order": "spins opposed in none of the Cu–Cu pairs at 3.06 Å, all at 6.18 Å, half at 6.96 Å and all at 7.35 Å", "energy_meV_per_magnetic_atom": -5.9}, {"order": "spins opposed in none of the Cu–Cu pairs at 3.06 Å, all at 6.18 Å, none at 6.96 Å and all at 7.35 Å", "energy_meV_per_magnetic_atom": -5.9}, {"order": "spins opposed in none of the Cu–Cu pairs at 3.06 Å, all at 6.18 Å, all at 6.96 Å and none at 7.35 Å", "energy_meV_per_magnetic_atom": -5.8}, {"order": "parallel spins", "energy_meV_per_magnetic_atom": 0}, {"order": "spins opposed in all of the Cu–Cu pairs at 3.06 Å, none at 6.18 Å, none at 6.96 Å and all at 7.35 Å", "energy_meV_per_magnetic_atom": 34}]}, "structure": {"cell": {"a": 7.083, "b": 7.271, "c": 8.853, "alpha": 104.23, "beta": 100.71, "gamma": 110.25}, "sites": [["Cs", "2i", 0.4334, 0.6823, 0.2957], ["Rb", "1a", 0, 0, 0], ["Cu", "2i", 0.1663, 0.562, 0.6626], ["Br", "2i", 0.0442, 0.2592, 0.4131], ["Br", "2i", 0.15, 0.3993, 0.8662], ["Br", "2i", 0.4792, 0.1757, 0.2605]], "relaxed_in": "r²SCAN+U+rVV10 (U = 3 eV on Cu)", "starting_structure": "a calculated one from the Alexandria database"}, "ground_state": {"method": "r²SCAN+U+rVV10", "program": "dft", "energy_above_hull_meV_per_atom": 48}, "notes_on_the_results": {"notes": ["By their coarse meshes of k-points, the list's energies can be several meV off.", "The crystal's relaxation began in space group C2/m with 11 atoms in the primitive cell, and didn't keep that symmetry.", "Spins are parallel out to 3.06 Å, and opposed in all of the Cu–Cu pairs at 6.18 Å and in half at 6.96 Å. The spins form alternating (1 0 −1) layers, 5.9 Å apart.", "This is the lowest state found from 37 collinear starts. The list's distances and energies, per Cu, are from rougher runs with fewer k-points, on one structure close to the final one. With the two compared states relaxed and with the full k-points, this state lies 5.6 meV per Cu below parallel spins. The list leaves out further states. In the list, the states at 0 and +34 are metals.", "Parallel spins end 112 meV per Cu lower from a later start than from their first one, which may come from another structure, other moments or another filling of the orbitals.", "The electrons with a U may settle in several states, and this is the lowest that a search found in this cell.", "Where a spin is spread over several atoms, as here, the gap in r²SCAN+U+rVV10 was mostly from a tenth to nearly all of HSE06's in our tests."]}}